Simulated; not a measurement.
{"formula": "CaAlGe", "space_group": "P-6m2", "property": "Bader charges", "method": {"name": "r²SCAN, with Bader's analysis of the density", "program": "our DFT code", "known_error": "In our tests on over 100 crystals, our DFT code's and VASP's mean charges of an element differed by 0.01 e in the median, and by about 0.3 e at most, in perchlorates, where our DFT code's match a calculation with all the electrons."}, "notes": ["A Bader charge is not an oxidation state: in a salt it's usually smaller, and in an alloy it also counts how the atoms share the space.", "Our own script averages the atoms' charges, and gives any maximum of the density on a bond between two like atoms of a non-metal or metalloid to those atoms.", "Electrons between the atoms, as in an electride, count as an atom's unless the density has a maximum there."], "caution": "The crystal's structure or ground state is in some doubt; see the notes after the results.", "values": {"mean_charges_e": {"Ca": 1.36, "Al": 1.12, "Ge": -2.49}, "mean_basin_volumes_Å3": {"Ca": 15.0, "Al": 15.2, "Ge": 38.3}}, "structure": {"cell": {"a": 4.231, "c": 4.417}, "sites": [["Ca", "1a", 0, 0, 0], ["Al", "1d", "1/3", "2/3", 0.5], ["Ge", "1f", "2/3", "1/3", 0.5]], "relaxed_in": "r²SCAN", "starting_structure": "a calculated one from the Alexandria database"}, "ground_state": {"method": "r²SCAN", "program": "our DFT code", "energy_above_hull_meV_per_atom": 42, "magnetic_order": "none"}, "notes_on_the_results": {"notes": ["The remaining notes are on the crystal's structure and ground state.", "Another structure of this formula, one built by analogy with a form of CaGaGe, in space group P6_3/mmc, lies 24 meV per atom below the crystal."]}, "run_times": {"this_property": ["Our DFT code, r²SCAN single point with Bader charges (3 atoms, 3,840 k-points): 25 s on 4 vCPUs (Intel Xeon)."]}}